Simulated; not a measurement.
{"series": "Sharp joins of Mo and Rh", "what_changes": "their faces or their orientation, and with those the strains of the match", "about": "These values are gathered from the members' own records, and the series may have further members that aren't given here. A pair of members is compared in the methods that have both. The methods disagree on it if two put it in opposite orders, each by more than any stated margin, and it's otherwise too close to tell if one is within that margin. Signs are counted likewise. A percentage is null where the mean size is within the margin. Agreement between methods doesn't show that they're right.", "quantities": [{"quantity": "the specific resistance at 300 K, in fΩ m²", "methods_and_checks": ["Landauer transmission at zero bias between perfect leads, by plane-wave DFT, with every method on one structure. The value is 1/G − (1/G₁ + 1/G₂)/2, where G₁ and G₂ are the ballistic conductances of the two leads alone. This method missed its lab check. On sharp joins of 27 pairs of elemental metals, the main method differed from the resistances measured in cold, mostly sputtered multilayers by a factor of 1.8 on average, with 16 too high, and several off by over threefold. A magnet counted by a quarter of the sum of its two spins' resistances. Without the 4 pairs that mix most in those samples the mean factor was 1.6. Where two pairs' measurements differ by over 75%, it ordered them rightly 83% of the time. Through a layer of h-BN it was many orders of magnitude under the one measurement, whose transferred sheet may not have been in clean contact. We found no usable measurement for a conducting liner, a residue or a compound's join."], "members": [{"member": "Mo(001) | Rh(001)", "note": "10:13 cells of Mo:Rh, with their closest rows 15° apart and strains of up to 1.4%. Other forms, in r²SCAN: 1.45 (0.01 J/m² higher).", "r²SCAN": 1.32, "PBEsol": 1.25, "LAK": 1.42}, {"member": "Mo(110) | Rh(111)", "note": "5:6 cells of Mo:Rh, with their closest rows 19° apart and strains of up to 2.2%.", "r²SCAN": 1.1, "PBEsol": 1.04, "LAK": 1.17}, {"member": "Mo(110) | Rh(111), in a second orientation", "note": "9:11 cells of Mo:Rh, with their closest rows 5° apart and strains of up to 2.2%.", "r²SCAN": 0.936, "PBEsol": 0.886, "LAK": 1.02}], "agreement": {"margin": 0.02, "all methods": {"on_each_member's_sign": {"agree": 3, "disagree": 0}, "on_each_pair's_order": {"agree": 3, "disagree": 0}}, "PBEsol against r²SCAN": {"on_each_member's_sign": {"agree": 3, "disagree": 0}, "on_each_pair's_order": {"agree": 3, "disagree": 0}, "mean_difference": -0.06, "mean_absolute_difference_as_percent_of_the_mean_size": 5.4, "mean_absolute_difference_in_changes_between_members_as_percent_of_their_mean_size": 5.2}, "LAK against r²SCAN": {"on_each_member's_sign": {"agree": 3, "disagree": 0}, "on_each_pair's_order": {"agree": 3, "disagree": 0}, "mean_difference": 0.0847, "mean_absolute_difference_as_percent_of_the_mean_size": 7.6, "mean_absolute_difference_in_changes_between_members_as_percent_of_their_mean_size": 7.8}}}, {"quantity": "the work of adhesion (the least, where several interfaces were parted), in J/m²", "methods_and_checks": ["Plane-wave DFT, at 0 K, with the other methods as single points. Works of adhesion missed our lab check, on 12 similar pairs, nearly all with Cu. Clean cells at 0 K differed from the measurements, most of which were made hot, by 99% of their size on average (10 too high)."], "members": [{"member": "Mo(001) | Rh(001)", "note": "10:13 cells of Mo:Rh, with their closest rows 15° apart and strains of up to 1.4%.", "r²SCAN": 4.85, "PBEsol": 4.97, "RPBE": 4.04}, {"member": "Mo(110) | Rh(111)", "note": "5:6 cells of Mo:Rh, with their closest rows 19° apart and strains of up to 2.2%.", "r²SCAN": 4.82, "PBEsol": 5.08, "RPBE": 4.05}, {"member": "Mo(110) | Rh(111), in a second orientation", "note": "9:11 cells of Mo:Rh, with their closest rows 5° apart and strains of up to 2.2%.", "r²SCAN": 5.11, "PBEsol": 5.41, "RPBE": 4.33}], "agreement": {"margin": 0.05, "all methods": {"on_each_member's_sign": {"agree": 3, "disagree": 0}, "on_each_pair's_order": {"agree": 2, "disagree": 0, "too_close_to_tell": 1}}, "PBEsol against r²SCAN": {"on_each_member's_sign": {"agree": 3, "disagree": 0}, "on_each_pair's_order": {"agree": 2, "disagree": 0, "too_close_to_tell": 1}, "mean_difference": 0.227, "mean_absolute_difference_as_percent_of_the_mean_size": 4.6, "mean_absolute_difference_in_changes_between_members_as_percent_of_their_mean_size": 62.1}, "RPBE against r²SCAN": {"on_each_member's_sign": {"agree": 3, "disagree": 0}, "on_each_pair's_order": {"agree": 2, "disagree": 0, "too_close_to_tell": 1}, "mean_difference": -0.787, "mean_absolute_difference_as_percent_of_the_mean_size": 16.0, "mean_absolute_difference_in_changes_between_members_as_percent_of_their_mean_size": 13.8}}}]}